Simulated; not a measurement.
{"formula": "ReGaSi", "space_group": "P4/nmm", "property": "band gap under pressure", "method": {"name": "r²SCAN, from cells of slightly less and more volume with the shape and atoms relaxed, at 0 K", "program": "dft", "known_error": "In our tests of r²SCAN on nine mostly stiff crystals without moments, the gap's dE/d ln V was on average 1.0 eV from the measured one and its dE/dP 7 meV per GPa, though a soft crystal's error per GPa can be many times that."}, "notes": ["The slopes leave out spin–orbit coupling, which can change them.", "The remaining notes are on the crystal's structure and ground state.", "In an intermetallic compound, boride, carbide or silicide of a transition metal, the gap in r²SCAN can be too wide as well as too narrow."], "caution": "Some of these results are doubtful; see the notes after them.", "values": {"gap_slope_with_pressure_meV_per_GPa": -3.8, "gap_slope_with_log_volume_eV": 0.83, "least_direct_gap_slope_with_log_volume_eV": 1.21, "hydrostatic_bulk_modulus_GPa": 221}, "structure": {"origin_choice": 2, "cell": {"a": 3.189, "c": 8.026}, "sites": [["Re", "2c", 0.25, 0.25, 0.2299], ["Ga", "2c", 0.25, 0.25, 0.5858], ["Si", "2c", 0.25, 0.25, 0.9151]], "relaxed_in": "r²SCAN", "starting_structure": "a calculated one from the Materials Cloud three-dimensional crystals database, as copied in the data set Massive Atomic Diversity"}, "ground_state": {"method": "r²SCAN", "program": "dft", "energy_above_hull_meV_per_atom": 0, "band_gap_eV": 0.33, "band_gap_with_spin_orbit_eV": 0.27, "magnetic_order": "none"}, "notes_on_the_results": {"notes": ["With 1% less and more volume (steps of 0.01 in ln V), and the shape and atoms relaxed, the pressure changes by +2.26 and −2.16 GPa, which is a bulk modulus of 221 GPa. Each 1% of volume changes a by 0.33% and c by 0.34%.", "The r²SCAN gap changes by −8 meV when squeezed and by +9 meV when stretched, so dE/d ln V is 0.83 eV and dE/dP is −3.8 meV per GPa.", "The least direct gap changes by −12 meV when squeezed and by +12 meV when stretched, so its dE/d ln V is 1.21 eV and its dE/dP is −5.5 meV per GPa.", "A slope of under 1 eV in the volume is within the method's error, so even its sign is unsure."]}, "run_times": {"this_property": ["r²SCAN relaxation in a fixed cell, 5 runs (6 atoms, 432 k-points): from 7 s (2 steps) to 12 s (4 steps) on 4 vCPUs (AMD EPYC), summing to 47 s.", "r²SCAN single point with band energies, 3 runs (6 atoms, 256 k-points): from 6 s (bands at 43 k-points) to 6 s (bands at 42 k-points) on 4 vCPUs (AMD EPYC), summing to 18 s.", "Together these used 4.3 vCPU-minutes."]}}